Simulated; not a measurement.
{"formula": "Rh(SO4)F", "space_group": "P-1", "property": "relaxed structure and formation energy", "method": {"name": "r²SCAN", "program": "dft", "known_error": "On oxides and halides in our tests, it missed measured formation enthalpies by 0.07 eV per atom and volumes by 1% on average. Its competing phases and elements may have used any of our builds. Put on one zero, their energies agreed within 0.13 meV per atom in nine of ten, but about one magnetic run in fifty ended in another state."}, "notes": ["The hull is built from a list of measured and predicted phases of these elements, in the same method. Most of those were relaxed by a learned potential and then loosely by DFT, which in a few left the potential's cell as it was.", "In our tests the cohesive energies of 22 transition metals missed by 0.4 eV per atom on average, and a compound carries its elements' errors in proportion.", "A label such as Rh1 counts that element's sites, in the structure's order.", "The formation energy is relative to fcc Rh, orthorhombic S₈, O₂ molecules and F₂ molecules.", "Our list of phases has no other structure of this formula, so none was compared.", "In our tests on compounds of Rh, Ir, Pd, Pt or Au with oxygen or a halogen, the gap in r²SCAN was typically 30 to 50% narrower than HSE06's, which may itself be too wide."], "structure": {"cell": {"a": 5.039, "b": 5.185, "c": 7.211, "alpha": 68.28, "beta": 69.28, "gamma": 84.33}, "sites": [["Rh", "1a", 0, 0, 0], ["Rh", "1f", 0.5, 0, 0.5], ["S", "2i", 0.0646, 0.3628, 0.2646], ["O", "2i", 0.164, 0.6575, 0.1651], ["O", "2i", 0.1729, 0.2364, 0.4436], ["O", "2i", 0.1791, 0.2238, 0.1077], ["O", "2i", 0.2506, 0.6486, 0.65], ["F", "2i", 0.3774, 0.0716, 0.7692]], "relaxed_in": "r²SCAN", "before_relaxation": {"source": "a calculated one from the Open Quantum Materials Database", "space_group": "P-1", "cell": {"a": 4.966, "b": 5.05, "c": 7.115, "alpha": 69.59, "beta": 70.37, "gamma": 87.69}, "sites": [["Rh", "1a", 0, 0, 0], ["Rh", "1f", 0.5, 0, 0.5], ["S", "2i", 0.0782, 0.3824, 0.2615], ["O", "2i", 0.1804, 0.6869, 0.1764], ["O", "2i", 0.182, 0.2422, 0.4418], ["O", "2i", 0.1921, 0.2662, 0.087], ["O", "2i", 0.2415, 0.6365, 0.6526], ["F", "2i", 0.3881, 0.0751, 0.7712]]}}, "values": {"formation_energy_eV_per_atom": -1.333, "energy_above_hull_meV_per_atom": 0, "cohesive_energy_eV_per_atom": 4.28, "band_gap_eV": 1.59, "gap_is_direct": false, "least_direct_gap_eV": 1.67, "density_g_per_cm3": 4.43, "volume_Å3_per_atom": 11.68, "magnetic_order": "none", "dimensions_of_bonding": 3, "is_polar": false, "nearest_neighbours_Å": {"S–O": 1.48, "Rh–F": 1.98}, "neighbours": {"Rh1 and Rh2": "2 F at 1.98 to 1.99 Å and 4 O at 2.02 to 2.03 Å [RhF₂O₄ octahedron, angles 83 to 97°]", "S": "4 O at 1.48 Å", "O1, O2, O3 and O4": "1 S at 1.48 Å and 1 Rh at 2.02 to 2.03 Å (S–O–Rh 125 to 137°)", "F": "2 Rh at 1.98 and 1.99 Å (130° apart)"}, "shortest_distances_of_other_pairs_Å": {"Rh–Rh": 3.59}, "lowest_mixture_of_other_formulas": [{"formula": "Rh2(SO4)3", "space_group": "R-3", "share_of_atoms": 0.809, "formation_energy_eV_per_atom": -1.198, "structure_is_from": "OQMD"}, {"formula": "RhF3", "space_group": "R-3c", "share_of_atoms": 0.191, "formation_energy_eV_per_atom": -1.811, "structure_is_from": "the Materials Project"}], "energy_above_that_mixture_meV_per_atom": -19}, "notes_on_the_results": {"notes": ["DFT reaches this structure both by itself and after a learned potential has taken the relaxation's first steps. No distortion of lower symmetry was looked for, except any that an order of spins or orbitals brings, so the crystal may be unstable against one.", "Through its 4 O and 2 F, each Rh shares corners with 2 Rh (Rh–F–Rh 130°) and 4 S. Through its 4 O, S shares corners with 4 Rh.", "The relaxed crystal is itself among the listed phases, one from OQMD.", "No moments survive from a start with parallel spins.", "The band gap is indirect, from the zone-boundary point k = (0.5, 0.5, 0.5) to the zone-boundary point k = (0.5, 0, 0.5). The least direct gap lies at the zone-boundary point k = (0.5, 0.5, 0.5). Here k is in the reciprocal axes of the conventional cell."]}, "run_times": {"relaxation_and_ground_state": ["The learned potential PET-MAD, first guess at the structure, which DFT may not use (14 atoms): 10 s on 4 vCPUs (Intel Xeon).", "r²SCAN single point, 3 runs (14 atoms): from 6 s (72 k-points, spin-polarised) to 10 s (280 k-points) on 16 vCPUs, summing to 23 s.", "r²SCAN relaxation, 2 runs (14 atoms): 7 s (48 k-points, 6 steps) and 8 s (72 k-points, 5 steps) on 16 vCPUs (AMD EPYC).", "r²SCAN single point with band energies, 2 runs (14 atoms, 72 k-points): 6 s (bands at 99 k-points) and 9 s (bands at 216 k-points) on 16 vCPUs (AMD EPYC).", "r²SCAN single point with band energies (14 atoms, 72 k-points, bands at 30 k-points): 12 s on 4 vCPUs (AMD EPYC).", "Together these used 16 vCPU-minutes."]}}